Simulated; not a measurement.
{"formula": "AsSe2", "space_group": "C2", "property": "point defect", "of": {"defect": "I on Se's site", "site": ["Se", "4c", 0.168, 0.7924, 0.8515]}, "method": {"name": "r²SCAN+rVV10 supercell at one k-point, searched from several starting structures in PBEsol, corrected for its size, and set against HSE06's band edges", "program": "VASP 6.6.1, with our DFT code for the band edges and the permittivity, and pydefect 0.10.1 for the correction", "known_error": "Twenty donors' levels were 0.15 eV from measured ones on average, but the seven deeper than 0.1 eV were 0.4 off and the worst 1.4; formation energies were 0.5 eV off for Schottky and Frenkel pairs, nearly all in halides, and a like calculation of neutral oxygen vacancies was 0.8 eV off."}, "notes": ["Only the nearest neighbours are listed, so longer bonds may be left out.", "The remaining notes are on the crystal's structure and ground state.", "The gap in r²SCAN+rVV10 is typically 20 to 30% too narrow, by our tests."], "caution": "Some of these results are doubtful; see the notes after them.", "structure": {"cell": {"a": 15.449, "b": 4.167, "c": 11.925, "beta": 124.1}, "sites": [["As", "4c", 0.1322, 0, 0.4403], ["As", "4c", 0.1841, 0.9133, 0.059], ["Se", "4c", 0.0333, 0.2789, 0.932], ["Se", "4c", 0.0916, 0.3678, 0.5662], ["Se", "4c", 0.168, 0.7924, 0.8515], ["Se", "4c", 0.2039, 0.3793, 0.3512]], "relaxed_in": "r²SCAN+rVV10", "starting_structure": "a calculated one from the Alexandria database"}, "values": {"stable_charges": null, "transition_levels": null, "formation_energy_with_fermi_level_at_valence_band_top_eV": null, "formation_energy_with_fermi_level_in_mid_gap_eV": null}, "ground_state": {"method": "r²SCAN+rVV10", "program": "our DFT code", "energy_above_hull_meV_per_atom": 15, "magnetic_order": "none"}, "notes_on_the_results": {"notes": ["Charges from +1 to −1 were calculated, in a supercell of 48 atoms whose images lie 9.9 Å apart. There, at one mean-value k-point, away from Γ, VASP relaxed ten defect structures with PBEsol, and then, with r²SCAN+rVV10, the best at each charge that the defect held. A relaxation stops, often at its first step in the second functional, once it is predicted to gain under 4 meV more in the first or 8 meV in the second, and that gain is counted. One that runs out of steps may have up to 50 meV left. The size correction (after Kumagai and Oba) uses a static permittivity of 7.4 to 18.3 by axis. Of three sites it is on the one that is lowest at a charge of +1, by 0.10 and 0.21 eV in PBEsol. Its other charges were started only there, and on another site its levels may differ. Of the four sites that Se has, only three were calculated.", "The band edges are HSE06's, by our DFT code, 1.8 eV apart. Aligned by the mean electrostatic potential, HSE06's valence-band top lies 0.21 eV below r²SCAN+rVV10's, and its conduction-band bottom 0.29 eV above r²SCAN+rVV10's, whose gap is 1.27 eV with the supercell's settings. Unless it is said below, a deep level stays put while those edges move, so its depth changes by that edge's shift.", "The defect's levels aren't settled, since at a charge of −1 the whole cell rearranged. Started from the same rearrangement, the perfect supercell gains nothing that matters in PBEsol, so the rearrangement is the defect's own, and reaches too far for this cell.", "The study goes on without counting those runs of the defect, so none of the numbers below is settled. That leaves no calculated state at a charge of −1, though one there may be stable. It may lie far lower, so any formation energy below may be far too high, and any charge beyond those that were calculated is a guess. As the Fermi level rises through the gap, the defect's charge goes from +1 to 0. (+1/0) is shallow: no deeper state of its electron was found, and a hydrogen-like model with a calculated band mass of 1.2 free-electron masses binds it by roughly 0.096 eV.", "At a charge of +1, it has 1 As at 2.62 Å, where Se had 2 As at 2.40 to 2.47 Å (of which 1 As is now 3.29 Å away), and one As atom has moved 0.7 Å away from the defect's site.", "Formation energy, not settled: 1.76 eV with the Fermi level in mid-gap (0.88 eV at the valence-band top and 2.55 eV at the conduction-band bottom), under the conditions of growth that favour the defect most, with chemical potentials, counted from the elements at 0 K, of −1.06 eV for I and 0.00 eV for Se, in equilibrium with I₂ gas at 1000 K and 1 bar and solid As₂Se₃ from the Materials Project. These energies put the crystal 15 meV per atom above its competing phases of other formulas, which is within the functional's error, so it is taken as level with them, which narrows the chemical potentials' range or fixes them.", "At a charge of −1 at least one starting structure didn't settle, or rearranged the whole cell, and is left out.", "These further numbers aren't settled. A state at a charge of −1 isn't counted, since the whole cell rearranged. If it is counted, then by r²SCAN+rVV10's own states, at +1 and −1, (+1/−1) lies 0.58 eV below the conduction-band bottom."]}, "run_times": {"this_property": ["Our DFT code, r²SCAN single point, 2 runs (12 atoms): 17 s (36 k-points) and 41 s (120 k-points) on 4 vCPUs (AMD EPYC).", "Our DFT code, r²SCAN single point with band energies (12 atoms, 36 k-points, bands at 84 k-points): 17 s on 16 vCPUs (AMD EPYC).", "Our DFT code, r²SCAN single point with band energies, 4 runs (12 atoms): from 14 s (36 k-points, bands at 15 k-points) to 25 s (81 k-points, bands at 4 k-points) on 4 vCPUs (AMD EPYC), summing to 78 s.", "Our DFT code, HSE06 single point with band energies (12 atoms, 54 k-points, bands at 6 k-points): 4.5 min on 16 vCPUs (AMD EPYC).", "Our DFT code, r²SCAN DFPT Γ-point phonons, permittivity and Born charges with their ground state (12 atoms, 80 k-points, further k-points of its own for the field's response): 1.8 min on 16 vCPUs (AMD EPYC).", "pydefect, finite-size charge corrections, 10 runs: 2 to 3 s each on 4 vCPUs (AMD EPYC), summing to 22 s.", "Its runs, timed or not, include those on the perfect crystal, and any on an element, but not those behind its hull of competing phases."]}}